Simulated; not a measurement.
{"formula": "Ba3Si4", "space_group": "P4_2/mnm", "property": "surface energy and band edges", "of": {"face": "(1 0 0)", "termination": "half a plane of Ba, with Si at 0.88 Å beneath it as cut"}, "method": {"name": "r²SCAN on a slab, with HSE06 for the band edges that are marked so", "program": "dft", "known_error": "In our tests on ten faces, ionisation energies were on average 0.4 eV off in HSE06 and 0.8 in r²SCAN, and up to 1.1 and 1.7 too low (MgO), and seven faces' affinities 0.3 and 0.4 eV off on average, and up to 0.9 and 1.2; the surface energy is untested."}, "notes": ["The band edges given are the crystal's own.", "The surface stress is rough: in our test on one face of a metal, it went from 0.8 to 1.9 N/m with the mesh and the thickness.", "The cut leaves half of one plane on each side, and a face that ends in a whole plane can have very different values.", "The cut breaks 23.5 Ba–Si (3.29 to 3.79 Å) and 4.9 Ba–Ba (3.96 to 4.38 Å) bonds per nm², for the two new faces together.", "The slab is bare and stoichiometric. A learned potential (PET-OMat) chose its cut and starting positions, from which r²SCAN relaxed it, with its middle held. A reconstruction may have been missed."], "caution": "Some of these results are doubtful; see the notes after them.", "values": {"surface_energy_J_per_m2": 0.75, "ionisation_energy_eV": 1.73, "electron_affinity_eV": 1.63, "ionisation_energy_hse06_eV": 1.87, "electron_affinity_hse06_eV": 1.54, "work_function_eV": 1.61, "gap_at_face_eV": 0.0, "tensile_surface_stress_averaged_over_directions_N_per_m": 0.4, "outer_atoms_move_out_from_slab_middle_A": {"Ba": -0.24}}, "structure": {"cell": {"a": 8.585, "c": 11.909}, "sites": [["Ba", "4d", 0, 0.5, 0.25], ["Ba", "4e", 0, 0, 0.1689], ["Ba", "4f", 0.3368, 0.3368, 0], ["Si", "8i", 0.1027, 0.7003, 0], ["Si", "8j", 0.2006, 0.2006, 0.3546]], "relaxed_in": "r²SCAN", "starting_structure": "a calculated one from the Materials Project", "slab": {"atoms": 84, "thickness_A": 25.8, "surface_cell": {"a": 8.58, "b": 11.91, "gamma": 90.0}}}, "ground_state": {"method": "r²SCAN", "program": "dft", "energy_above_hull_meV_per_atom": 0, "magnetic_order": "none"}, "notes_on_the_results": {"notes": ["The ionisation energy lies outside the usual range, so it may be wrong.", "The face has states of its own at the Fermi level. Moments or a larger reconstruction could open a gap and lower the energy.", "HSE06 was run on a mesh that is coarse for a slab with no gap, so its band edges are less sure.", "Another cut of this face gives 0.68 J/m².", "The remaining notes are on the crystal's structure and ground state.", "In r²SCAN, a gap as narrow as this crystal's is often half the real one, or less."]}, "run_times": {"this_property": ["The learned potential PET-OMat, first guess at the structure, which DFT may not use (28 atoms): 9 s on 4 vCPUs (AMD EPYC).", "The learned potential PET-OMat, screening and relaxations of candidate slabs, 4 runs (at most 128 atoms): from 47 s (1 face) to 8.6 min (13 faces) on 16 vCPUs, summing to 13 min.", "r²SCAN relaxation in a fixed cell, 17 runs (cell with vacuum): from 22 s (28 atoms, 9 k-points, 6 steps) to 4.4 min (112 atoms, 15 k-points, 5 steps) on 16 vCPUs (AMD EPYC), summing to 29 min.", "r²SCAN single point, 23 runs: from 21 s (28 atoms, 294 k-points) to 5.8 min (112 atoms, 28 k-points, cell with vacuum) on 16 vCPUs (AMD EPYC), summing to 36 min.", "r²SCAN single point, 2 runs (28 atoms, 48 k-points): 24 to 28 s each on 4 vCPUs (AMD EPYC).", "r²SCAN single point with band energies, 2 runs (cell with vacuum): 4.1 min (84 atoms, 35 k-points, bands at 17 k-points) and 8.4 min (112 atoms, 28 k-points, bands at 14 k-points) on 16 vCPUs (AMD EPYC).", "r²SCAN single point with band energies (28 atoms, 32 k-points, bands at 1 k-point): 22 s on 4 vCPUs (AMD EPYC).", "HSE06 single point with band energies, 2 runs (28 atoms, 3×3×3 k-mesh): 41 s (bands at 1 k-point) and 58 s (bands at 5 k-points) on 32 vCPUs (AMD EPYC).", "HSE06 single point, 2 runs (56 atoms, 6 k-points, cell with vacuum): 19 to 23 min each on 32 vCPUs (AMD EPYC).", "HSE06 single point (56 atoms, 6 k-points, cell with vacuum): 52 min on 16 vCPUs (AMD EPYC).", "Together these used 61 vCPU-hours.", "These runs were for 6 cuts of its faces together."]}}